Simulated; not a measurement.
{"formula": "LaCo4Cu", "space_group": "P-6m2", "property": "magnetocrystalline anisotropy and orbital moments", "method": {"name": "r²SCAN with spin–orbit coupling, in the projected form, by second variation, summed by tetrahedra, without the spins' canting", "program": "dft", "known_error": "On 20 ferromagnetic metals in our tests, given their measured structures and orders, it had the measured easy direction for 16 and the anisotropy constant within a factor of two for 10, but another order can reverse its sign. r²SCAN has no unique form for spins that can tilt. On 60 random magnets with small cells, in the DFT code but with smearing, older PAW data and coarser k-meshes, the spin–orbit part in its multicollinear form, which we trust less, differed from the projected form's by a median of 21%, and had the other sign for 6."}, "notes": ["The anisotropy field is 2K/M, the magnetic hardness is √(K/μ₀M²), and the bound on the energy product is for a coercivity as large as that field.", "The anisotropy is for 0 K, and includes the dipolar energy. We haven't tested the orbital moments against measurements.", "An element's sites are numbered as they come in the structure.", "The remaining notes are on the crystal's structure and ground state.", "r²SCAN puts the magnetic metals Cr, Fe and Co too low in energy beside many of their compounds, so one that has been made can seem unstable, most of all where that element is among its competing phases.", "r²SCAN can give a metal moments that are too large, or that the real one lacks, and can choose the wrong order."], "caution": "The crystal's structure or ground state is in some doubt; see the notes after the results.", "values": {"anisotropy_constant_MJ_per_m3": 1.5, "anisotropy_energy_meV_per_magnetic_atom": 0.2, "easy_axis": "c", "direction_is_clear_of_the_k_point_error": true, "anisotropy_field_T": 4.8, "magnetic_hardness_parameter": 1.75, "bound_on_the_energy_product_kJ_per_m3": 122, "spin_magnetisation_T": 0.78, "orbital_moments_μB": {"spins along c": {"La": -0.016, "Co1": 0.139, "Co2": 0.101}, "spins along a": {"La": -0.023, "Co1": 0.097, "Co2": 0.094}}}, "structure": {"cell": {"a": 5.031, "c": 3.998}, "sites": [["La", "1a", 0, 0, 0], ["Co", "1c", "1/3", "2/3", 0], ["Co", "3k", 0.4992, 0.5008, 0.5], ["Cu", "1e", "2/3", "1/3", 0]], "relaxed_in": "r²SCAN", "starting_structure": "a guess, made by putting other elements into another crystal's structure, and relaxing or resizing it with learned potentials"}, "ground_state": {"method": "r²SCAN", "program": "dft", "energy_above_hull_meV_per_atom": 121, "magnetic_order": "ferromagnetic"}, "notes_on_the_results": {"notes": ["Spin–orbit coupling is added to the collinear state by second variation. In r²SCAN the spin moments within atomic spheres are La −0.21, Co1 1.73, Co2 1.76 μB.", "The easy axis is c. Spins at right angles to it, along a, cost 0.205 meV per magnetic atom more, so K = 1.50 MJ/m³, to within about 0.10 from the k-points and how they are summed.", "In meV per magnetic atom, the energy along a less that along c is made of +0.228 from spin–orbit coupling in second variation with smearing, −0.028 from removing the smearing and +0.004 from the dipolar fields between the atoms (without a sample's shape). Half the change in each element's spin–orbit energy is La −0.015, Co +0.207, Cu +0.037. That splits what two elements cause together equally between them, and would add up to the first part if second order were exact.", "Orbital moments are means over a site's atoms, projected on orthogonalised (Löwdin) atomic orbitals, in second variation, and positive where parallel to the atom's spin.", "The dipolar part is summed over the spin density of the run without spin–orbit coupling. It leaves out each atom's field on itself, taking an atom to be all the points that lie nearest to it. With touching spheres as the atoms, it would be +0.005 meV per magnetic atom, in place of +0.004.", "In its projected form, r²SCAN sees the spin density only along the direction that is being tested, so a tilt of the spins away from that direction has no exchange field. Symmetry lets the spins cant when they lie along some of these directions. The projected form leaves out the energy of that canting, which can exceed the whole anisotropy, and reverse its sign.", "By the DFT code's own check, the state without spin–orbit coupling may be unstable. No lower one was sought, and it could have another anisotropy.", "The finest k-mesh has 17,280 points. The directions' energies are summed on it by tetrahedra, which have no smearing but converge more slowly with the k-mesh. The density, the spin and orbital moments and the elements' shares have a Gaussian smearing of 0.1 eV. The PAW data and the cutoff, of 561 eV, are the defaults of the DFT code.", "The remaining notes are on the crystal's structure and ground state.", "The search of magnetic orders also led to another form, with space group Amm2 and 14.86 Å³ per atom, which is 8 meV per atom lower, and which the energy above the hull doesn't count."]}, "run_times": {"this_property": ["r²SCAN single point (6 atoms, 640 k-points, spin-polarised): 15 s on 4 vCPUs (AMD EPYC).", "NumPy and SciPy, dipolar sum over the spin density: 2 s on 4 vCPUs (AMD EPYC).", "r²SCAN single point with force-theorem magnetic anisotropy, continued from the converged state, 2 runs (6 atoms, 640 k-points, spin-polarised): 1.9 min (5,120-point k-mesh for the non-self-consistent bands) and 4.1 min (17,280-point k-mesh for the non-self-consistent bands) on 4 vCPUs (AMD EPYC).", "Together these used 25 vCPU-minutes."]}}